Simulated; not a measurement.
{"formula": "Al2SbAs", "space_group": "I-42d", "property": "point defect", "of": {"defect": "Sb on As's site"}, "method": {"name": "HSE06 supercell at one k-point, with the atoms held where r²SCAN+rVV10 left them after a search in PBEsol, and corrected for its size", "program": "VASP 6.6.1, with our DFT code for the band gap and the permittivities, and pydefect 0.10.1 for the correction", "known_error": "This sort of defect wasn't checked systematically, but donors' levels deeper than 0.1 eV were 0.3 eV from measured ones on average, and anion vacancies' 0.5 eV."}, "notes": ["Charges from +2 to −2 were calculated, in a supercell of 48 atoms whose images lie 11.1 Å apart. There, at one mean-value k-point, away from Γ, VASP relaxed eleven defect structures with PBEsol, and then, with r²SCAN+rVV10, the best at each charge that the defect held. A relaxation stops, often at its first step in the second functional, once it is predicted to gain under 4 meV more in the first or 8 meV in the second, and that gain is counted. One that runs out of steps may have up to 50 meV left. The size correction (after Kumagai and Oba) uses a static permittivity of 11.0 to 11.1 by axis.", "An electron that might trap itself beside it wasn't sought. Only the nearest neighbours are listed, so longer bonds may be left out.", "The remaining notes are on the crystal's structure and ground state.", "The gap in r²SCAN+rVV10 is typically 20 to 30% too narrow, by our tests.", "With spin–orbit coupling a gap in r²SCAN+rVV10 is usually too narrow, so it needn't be nearer the real one than the gap without."], "structure": {"cell": {"a": 5.914, "c": 11.784}, "sites": [["Al", "8d", 0.2763, 0.25, 0.125], ["Sb", "4a", 0, 0, 0], ["As", "4b", 0, 0, 0.5]], "relaxed_in": "r²SCAN+rVV10", "starting_structure": "a calculated one from the Alexandria database"}, "values": {"host_band_gap_eV": 1.83, "stable_charges": [0], "transition_levels": []}, "ground_state": {"method": "r²SCAN+rVV10", "program": "our DFT code", "energy_above_hull_meV_per_atom": 18, "magnetic_order": "none"}, "notes_on_the_results": {"notes": ["VASP then ran HSE06 on one of the defect's structures and on the perfect cell, with the atoms held. Those are the states that were stable in r²SCAN or might become so, and the hybrid hasn't tested any other charge. The valence-band top is the perfect cell's highest level, moved by r²SCAN's step from its k-point to the true top, and the gap of 1.8 eV is HSE06's by our DFT code. These values leave out spin–orbit coupling, which narrows the ground state's gap by 0.14 eV.", "The defect is neutral at every Fermi level, with no level found in the gap. No positive state was found to be stable in the gap. No negative state was found to be stable in the gap.", "Counting from the valence-band top, the study from r²SCAN+rVV10's energies, in the same gap, has no level in the gap.", "At a charge of 0, it has 4 Al at 2.62 Å, where As had 4 Al at 2.47 Å."]}, "run_times": {"this_property": ["Our DFT code, r²SCAN single point, 2 runs (8 atoms): 6 s (75 k-points) and 6 s (200 k-points) on 4 vCPUs.", "Our DFT code, r²SCAN single point with band energies, 3 runs (8 atoms): from 7 s (75 k-points, bands at 49 k-points) to 8 s (5×5×5 k-mesh, bands at 4 k-points) on 4 vCPUs, summing to 22 s.", "Our DFT code, HSE06 single point with band energies (8 atoms, 75 k-points, bands at 2 k-points): 37 s on 16 vCPUs (AMD EPYC).", "Our DFT code, r²SCAN DFPT Γ-point phonons, permittivity and Born charges with their ground state (8 atoms, 75 k-points, 7×7×7 k-mesh for the density and further k-points of its own for the field's response): 34 s on 16 vCPUs (AMD EPYC).", "pydefect, finite-size charge corrections, 10 runs: 2 to 4 s each on 4 vCPUs (AMD EPYC), summing to 25 s.", "Its runs, timed or not, include those on the perfect crystal, and the semilocal search for the defect's structures."]}}